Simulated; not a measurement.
{"material": "amorphous SiO₂/largely crystalline HfO₂ with an oxide layer of 75% Sm and 25% Ta", "family": "dipole layers between amorphous silica and largely crystalline hafnia", "design": {"dopant": "Sm", "codopant": "Ta", "share": 25}, "added_cations_1e14_per_cm2": {"Sm": 5.44, "Ta": 1.81}, "method": "Learned potentials made this structure. NEP89 quenched the two films, and PET-MAD relaxed them, and then, with every mass set to 25 u, melted the middle of the stack at 5000 K, held it at 3200 K for 4.5 ps, cooled it to 1400 K in 9 ps and then to 100 K, and relaxed it. r²SCAN in our DFT code at 500 eV (PAW, Γ point, dipole correction) then relaxed it for up to 12 steps, towards 0.12 eV/Å. Atoms tagged 0 stayed where the potentials put them, and those tagged 2 moved as one body. The undoped stacks' and crystalline oxides' values were calculated beforehand in our DFT code, with the same PAW files. A threshold shift is the vacuum step of a blank, which is the same stack with a layer of HfO₂, less this stack's. The learned potential is poor for open 4f shells, so it melted Y in place of Sm, and only the DFT relaxation tells the two apart. There Sm is trivalent, with its 4f electrons held in the core, so their levels are left out of the gap.", "check_against_measurements": "This method missed its check: for six elements, differences between mean shifts were 0.32 V off, where 0.25 was allowed and predicting no change gives 0.44. That supports a large change's direction, and not its size. The other quantities are unchecked. No measured shift was compared for Sm.", "limits": "There is no silicon channel, gate metal or fixed charge, and the layer was put at the interface by hand. The potentials have no explicit long-range electrostatics. PET-MAD's energies favour large dipoles more than r²SCAN's do, so it probably exaggerates differences between layers. The slab's free faces can set its gap. The melt's height is fixed by an assumed volume for each oxide, which the added thickness mostly repeats.", "note": "This is one small glass. Its step scatters from glass to glass by 0.6 to 1.2 V, depending on the layer, so only the mean of many is a prediction. A state's shares are as our DFT code divides it among the atoms, and another division would give other shares.", "caution": "Some of these results are doubtful; see the notes after them.", "zero_of_the_shifts": "The blank only adds HfO₂ to HfO₂, which should shift nothing, yet its vacuum step lies 0.26 ± 0.05 V from that of the stack with no layer, for an unknown cause. So the zero of these shifts is unsure by about that much, and those from the blank were mostly more negative than the measured ones.", "threshold_shift_of_all_cells_V": {"mean": -0.351, "standard_error": 0.07, "cells": 128, "mean_from_the_stack_with_no_layer": -0.087}, "r2SCAN": {"vacuum_step_hafnia_less_silica_eV": 0.382, "slab_gap_eV": 3.852, "highest_filled_state_shares": {"O": 0.96, "Si": 0.0, "Hf": 0.04, "Sm": 0.0, "Ta": 0.0}, "lowest_empty_state_shares": {"O": 0.6, "Si": 0.14, "Hf": 0.06, "Sm": 0.13, "Ta": 0.06}, "threshold_shift_V": -1.777, "largest_force_left_eV_per_angstrom": 0.101, "dopants": {"Sm": {"effective_coordination_number": 5.55, "oxygen_bond_angstrom": 2.327, "share_of_its_oxygens_on_Si": 0.31, "share_of_its_oxygens_on_Hf": 0.69}, "Ta": {"effective_coordination_number": 5.01, "oxygen_bond_angstrom": 1.943, "share_of_its_oxygens_on_Si": 0.0, "share_of_its_oxygens_on_Hf": 0.91}}, "Si_O_Si_bridges": 44, "oxygens_on_one_Si": 8, "O_O_bonds": 0}, "structure_from_the_learned_potentials": {"cell_angstrom": [10.5, 10.5, 30.0], "elements": "O O Si O Si O O O O O Si Si O O O O O O O Si O O Si O O O O O Si O O O O Si O Si O Si O O Si O O O Si O O O Si O Si Si Si Si Si O O O O O O O O O Si Si Si Si O Si O Si O O O Hf O O O O O O O Hf Hf O O O O O Hf Hf O O O O O O Hf Hf O O Hf O Hf O O Hf Hf O Hf Hf O O Hf O Hf O O Hf O O O O O O Hf O Hf O O Hf O O O Hf O Hf Hf O O Hf Hf O O Sm Sm O O O O O O O O O Ta Sm Ta Sm Sm O O O O Sm", "tags": "1110110010000111110001001100101010111010100110110100000000110000011111112122121211122221112122111121111112211221122212222121222211221112112221121111111111111111111111", "positions_angstrom": [[1.859, 3.612, 12.271], [10.288, 4.668, 9.826], [2.292, 0.401, 9.725], [2.556, 7.418, 8.962], [2.37, 2.042, 12.098], [3.601, 7.081, 16.88], [2.048, 0.667, 8.135], [3.734, 3.728, 6.201], [1.542, 9.526, 10.132], [0.396, 8.59, 7.917], [4.088, 7.032, 8.611], [5.14, 9.681, 7.082], [4.251, 5.845, 7.524], [5.214, 0.229, 12.499], [7.84, 0.955, 13.772], [7.141, 4.179, 12.945], [0.058, 7.346, 10.091], [1.036, 5.855, 11.878], [7.866, 5.01, 7.812], [4.957, 4.532, 6.886], [5.914, 10.472, 8.284], [8.176, 0.026, 9.614], [1.022, 4.642, 8.775], [4.654, 8.32, 7.822], [6.197, 1.586, 10.467], [6.38, 8.841, 10.424], [7.579, 8.41, 8.113], [7.849, 2.363, 8.552], [9.128, 1.507, 12.821], [9.134, 9.117, 6.04], [10.136, 0.277, 12.774], [1.551, 3.405, 7.863], [7.22, 4.335, 10.205], [1.189, 8.236, 9.265], [6.579, 9.106, 14.141], [10.256, 5.961, 10.831], [4.813, 8.144, 12.392], [7.139, 3.821, 8.632], [3.926, 2.293, 11.652], [9.204, 5.132, 5.669], [2.333, 4.949, 11.379], [6.347, 9.361, 6.007], [3.873, 10.435, 6.409], [2.309, 4.853, 9.778], [5.108, 9.38, 13.416], [7.524, 7.031, 5.926], [6.704, 6.488, 11.703], [1.654, 1.516, 10.724], [2.306, 0.413, 6.551], [3.873, 0.247, 10.121], [7.704, 5.474, 6.264], [7.001, 9.549, 9.107], [0.225, 5.644, 6.057], [2.143, 3.384, 6.321], [7.676, 8.526, 6.487], [5.615, 3.677, 8.102], [6.231, 4.824, 5.857], [2.024, 1.841, 5.818], [4.849, 6.784, 9.983], [8.638, 1.966, 11.306], [0.423, 7.21, 5.601], [0.58, 5.734, 7.65], [1.295, 9.807, 5.885], [1.266, 4.502, 5.492], [0.193, 8.676, 6.326], [5.674, 7.563, 11.133], [7.439, 5.048, 11.663], [7.767, 1.54, 10.016], [9.044, 5.62, 11.841], [7.767, 10.107, 14.698], [9.144, 9.241, 14.939], [4.858, 1.062, 11.154], [9.179, 6.889, 22.673], [7.723, 7.898, 17.505], [7.43, 9.641, 24.447], [5.682, 8.352, 24.067], [6.323, 2.91, 19.07], [2.184, 4.369, 22.483], [3.874, 5.754, 20.829], [3.933, 1.959, 24.506], [5.638, 0.302, 18.645], [7.397, 0.416, 20.882], [0.332, 0.168, 16.526], [9.186, 3.11, 24.071], [0.431, 0.525, 22.973], [5.687, 4.36, 22.486], [0.435, 1.959, 24.5], [8.032, 2.806, 16.514], [0.419, 10.475, 20.746], [1.875, 7.811, 19.696], [9.18, 8.353, 24.066], [0.332, 6.611, 19.231], [3.927, 9.643, 24.441], [7.431, 7.201, 24.494], [7.186, 5.637, 20.702], [3.982, 4.5, 18.788], [4.054, 3.047, 20.792], [9.021, 5.627, 18.683], [7.431, 5.77, 22.967], [5.628, 9.793, 20.352], [5.813, 6.427, 18.602], [3.697, 5.452, 11.977], [3.618, 6.691, 18.882], [1.845, 2.596, 19.281], [2.318, 9.658, 20.291], [3.928, 7.203, 24.493], [3.931, 4.398, 24.439], [7.055, 1.47, 17.69], [9.021, 9.851, 20.388], [0.427, 9.644, 24.438], [3.93, 5.772, 22.967], [3.887, 4.928, 13.884], [7.485, 10.442, 16.264], [7.435, 1.957, 24.508], [3.932, 0.525, 22.979], [0.433, 4.4, 24.434], [1.621, 6.694, 16.157], [5.685, 9.611, 22.488], [2.182, 6.891, 22.669], [5.686, 3.107, 24.074], [2.184, 1.639, 22.685], [2.234, 1.222, 13.469], [5.681, 6.885, 22.677], [4.231, 8.483, 19.74], [2.179, 9.615, 22.483], [9.184, 4.364, 22.484], [2.184, 3.111, 24.069], [5.684, 1.636, 22.692], [2.399, 4.195, 20.321], [10.362, 2.941, 17.601], [9.182, 1.64, 22.687], [7.433, 0.522, 22.98], [1.781, 5.668, 18.227], [9.401, 8.015, 19.639], [7.144, 8.416, 20.338], [2.18, 8.355, 24.062], [8.826, 0.117, 18.491], [5.513, 4.343, 20.245], [0.43, 5.774, 22.961], [7.436, 4.397, 24.442], [9.175, 9.614, 22.487], [9.091, 4.458, 17.033], [9.267, 9.204, 17.049], [0.432, 7.204, 24.489], [2.54, 2.039, 16.641], [0.162, 4.651, 13.755], [0.801, 9.98, 14.36], [4.556, 3.149, 14.204], [2.268, 0.192, 18.605], [0.71, 5.422, 20.767], [7.412, 5.312, 16.264], [3.918, 0.356, 20.836], [5.335, 5.743, 14.779], [5.485, 1.962, 16.518], [4.071, 9.684, 14.587], [10.318, 5.349, 15.764], [1.111, 1.566, 17.69], [3.927, 1.324, 15.112], [7.57, 6.906, 19.304], [6.612, 3.665, 15.012], [4.066, 1.941, 18.812], [1.408, 7.976, 14.747], [9.72, 2.813, 13.576], [2.156, 5.19, 14.75], [0.197, 7.744, 17.284], [5.965, 6.981, 16.393]]}, "structure_after_r2SCAN": {"cell_angstrom": [10.5, 10.5, 30.0], "elements": "O O Si O Si O O O O O Si Si O O O O O O O Si O O Si O O O O O Si O O O O Si O Si O Si O O Si O O O Si O O O Si O Si Si Si Si Si O O O O O O O O O Si Si Si Si O Si O Si O O O Hf O O O O O O O Hf Hf O O O O O Hf Hf O O O O O O Hf Hf O O Hf O Hf O O Hf Hf O Hf Hf O O Hf O Hf O O Hf O O O O O O Hf O Hf O O Hf O O O Hf O Hf Hf O O Hf Hf O O Sm Sm O O O O O O O O O Ta Sm Ta Sm Sm O O O O Sm", "tags": "1110110010000111110001001100101010111010100110110100000000110000011111112122121211122221112122111121111112211221122212222121222211221112112221121111111111111111111111", "positions_angstrom": [[1.893, 3.655, 12.226], [10.286, 4.665, 9.813], [2.303, 0.404, 9.721], [2.556, 7.418, 8.962], [2.413, 2.102, 12.018], [3.444, 7.347, 16.762], [2.048, 0.667, 8.135], [3.734, 3.728, 6.201], [1.559, 9.528, 10.122], [0.396, 8.59, 7.917], [4.088, 7.032, 8.611], [5.14, 9.681, 7.082], [4.251, 5.845, 7.524], [5.159, 0.28, 12.516], [7.877, 0.936, 13.563], [7.385, 4.198, 12.952], [0.043, 7.368, 10.051], [1.022, 5.883, 11.833], [7.866, 5.01, 7.812], [4.957, 4.532, 6.886], [5.914, 10.472, 8.284], [8.199, 0.012, 9.577], [1.022, 4.642, 8.775], [4.654, 8.32, 7.822], [6.249, 1.541, 10.48], [6.404, 8.83, 10.424], [7.579, 8.41, 8.113], [7.849, 2.363, 8.552], [9.214, 1.424, 12.68], [9.134, 9.117, 6.04], [10.134, 0.13, 12.539], [1.551, 3.405, 7.863], [7.203, 4.35, 10.197], [1.189, 8.236, 9.265], [6.629, 9.142, 14.075], [10.261, 5.988, 10.784], [4.812, 8.186, 12.359], [7.139, 3.821, 8.632], [3.962, 2.353, 11.539], [9.204, 5.132, 5.669], [2.329, 4.998, 11.354], [6.347, 9.361, 6.007], [3.873, 10.435, 6.409], [2.312, 4.879, 9.752], [5.137, 9.402, 13.39], [7.524, 7.031, 5.926], [6.655, 6.466, 11.731], [1.677, 1.57, 10.655], [2.306, 0.413, 6.551], [3.884, 0.238, 10.115], [7.704, 5.474, 6.264], [7.001, 9.549, 9.107], [0.225, 5.644, 6.057], [2.143, 3.384, 6.321], [7.676, 8.526, 6.487], [5.615, 3.677, 8.102], [6.231, 4.824, 5.857], [2.024, 1.841, 5.818], [4.872, 6.785, 9.963], [8.736, 2.006, 11.202], [0.423, 7.21, 5.601], [0.58, 5.734, 7.65], [1.295, 9.807, 5.885], [1.266, 4.502, 5.492], [0.193, 8.676, 6.326], [5.671, 7.562, 11.131], [7.468, 5.073, 11.642], [7.806, 1.524, 9.991], [9.026, 5.72, 11.751], [7.776, 10.215, 14.631], [9.125, 9.352, 14.943], [4.869, 1.079, 11.131], [9.097, 7.281, 22.528], [7.626, 8.23, 17.337], [7.347, 10.034, 24.301], [5.6, 8.745, 23.921], [6.312, 3.234, 18.981], [2.102, 4.762, 22.338], [3.782, 6.127, 20.674], [3.851, 2.351, 24.36], [5.606, 0.554, 18.493], [7.311, 0.801, 20.728], [0.258, 0.415, 16.481], [9.104, 3.503, 23.926], [0.349, 0.918, 22.827], [5.605, 4.753, 22.341], [0.353, 2.352, 24.354], [7.994, 3.074, 16.47], [0.348, 10.868, 20.596], [1.796, 8.198, 19.55], [9.098, 8.746, 23.92], [0.269, 6.996, 19.118], [3.845, 10.036, 24.295], [7.349, 7.594, 24.348], [7.065, 6.024, 20.531], [3.97, 4.847, 18.64], [3.955, 3.434, 20.679], [8.942, 6.026, 18.621], [7.349, 6.162, 22.821], [5.562, 10.124, 20.237], [5.693, 6.907, 18.453], [3.663, 5.554, 11.962], [3.548, 7.06, 18.784], [1.761, 2.95, 19.145], [2.254, 10.032, 20.175], [3.846, 7.596, 24.347], [3.849, 4.791, 24.293], [7.054, 1.733, 17.663], [8.946, 10.248, 20.267], [0.345, 10.037, 24.292], [3.848, 6.165, 22.821], [3.712, 5.014, 13.877], [7.427, 10.726, 16.123], [7.353, 2.349, 24.362], [3.85, 0.918, 22.833], [0.351, 4.792, 24.289], [1.528, 6.826, 16.052], [5.603, 10.004, 22.343], [2.1, 7.284, 22.523], [5.604, 3.5, 23.928], [2.102, 2.032, 22.539], [2.29, 1.219, 13.338], [5.599, 7.278, 22.531], [4.142, 8.848, 19.64], [2.097, 10.008, 22.337], [9.102, 4.757, 22.338], [2.102, 3.503, 23.924], [5.602, 2.029, 22.546], [2.295, 4.571, 20.17], [10.281, 3.26, 17.516], [9.1, 2.032, 22.542], [7.351, 0.915, 22.834], [1.706, 5.933, 18.227], [9.362, 8.533, 19.252], [7.144, 8.782, 20.23], [2.098, 8.748, 23.917], [8.734, 0.527, 18.373], [5.442, 4.672, 20.133], [0.348, 6.167, 22.816], [7.354, 4.79, 24.296], [9.093, 10.007, 22.341], [8.948, 4.769, 17.038], [9.239, 9.462, 17.067], [0.35, 7.596, 24.343], [2.422, 2.336, 16.469], [-0.026, 4.67, 13.728], [0.79, 10.027, 14.286], [4.441, 3.256, 14.078], [2.208, 0.53, 18.471], [0.606, 5.83, 20.661], [7.273, 5.617, 16.281], [3.867, 0.732, 20.68], [5.183, 5.882, 14.679], [5.433, 2.254, 16.472], [4.175, 9.607, 14.643], [10.146, 5.574, 15.716], [1.022, 1.881, 17.57], [3.92, 1.37, 15.098], [7.458, 7.29, 19.126], [6.49, 3.895, 15.02], [4.006, 2.299, 18.65], [1.422, 7.956, 14.513], [9.934, 2.61, 13.502], [1.998, 5.2, 14.773], [0.191, 7.993, 17.098], [5.795, 7.414, 16.155]]}, "notes_on_the_results": {"known_limit": "Where our DFT code holds a lanthanide's 4f shell in the core, it uses pslibrary's PAW files with an added f projector. That projector was set by agreement with VASP, so a repeat in VASP isn't wholly independent. "}, "run_times": ["melt and quench of 2 cells with the learned potential PET-MAD, 64 runs (166 atoms): 3,091 to 5,809 s each on 4 vCPUs (AMD EPYC, Intel Xeon).", "r²SCAN relaxation in our DFT code, 128 runs (166 atoms): 147 to 1,119 s each on 16 vCPUs (AMD EPYC, Intel Xeon).", "HSE06 single point in our DFT code, 4 runs (166 atoms): 480 to 665 s each on 16 vCPUs (AMD EPYC)."]}